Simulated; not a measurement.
{"conductor": "NiAl (CsCl type)", "space_group": "Pm-3m (221)", "shape": "a free-standing wire along [110]", "atoms_in_the_bare_cut's_repeat": "Al12Ni12", "nominal_diameter_nm_at_r²SCAN's_lattice": 0.94, "series": ["The wires of NiAl (CsCl type) along [110]"], "about": "The ballistic conductance counts the channels that are open along the current, with the atoms at rest. It's the most that this perfect periodic structure could pass, with ideal contacts, and isn't a resistivity: a real line conducts far less once it's longer than a mean free path, and roughness can scatter its surface's states most.", "method": "Plane-wave PAW DFT in VASP, in r²SCAN, PBEsol and RPBE, at 450 eV, with the datasets Al and Ni, about 11 Å of vacuum and no dipole correction. The structure is r²SCAN's, and in PBEsol and RPBE it's scaled evenly to that method's own bulk volume, without being relaxed again. The self-consistent run, which gives the work function, has a Gaussian smearing of 0.06 eV, and k-points that span 60 Å or more. In its fixed potential we took the bands and their slopes at 48 k-points in r²SCAN, on a mesh that is 3 times as fine near the Fermi level. Our own script then continued each level linearly across its cell of that mesh, found the chemical potential at 300 K, and averaged the number of open channels over the electrons' energies. The bulk's values are calculated likewise, along the same direction. The nominal diameter and cross-section are those of a cylinder that holds the conductor's atoms at the bulk's mean volume for an atom. The excess energy is at 0 K, over as much of the bulk crystal as its atoms make. 1 fΩ m² is 10⁻¹⁵ Ω m², and one quantum is 77.5 µS.", "structure_found_by": "Of the round cuts of about this diameter through the crystal, we took the one that breaks the fewest bonds for its girth and keeps near the formula, by a count of bonds and not by DFT. It keeps r²SCAN's bulk lattice along its axis, in the shortest repeat. PBEsol relaxed all its atoms, both as cut and from a shaken start with no symmetry. The shaken one ended no lower, to within 8 meV, so r²SCAN then relaxed the other. Longer repeats and other packings weren't searched, so it needn't be the lowest form, and a real wire might reconstruct or break up. r²SCAN's relaxation has 0.1 eV of smearing, and k-points that span 40 Å or more. With those it also tried a start with parallel moments and one with mixed signs. No moment of 0.1 μB stayed that lowers the cell by 3 meV, so the final runs start with no spin. r²SCAN was also searched again with its final run's settings, from parallel and mixed moments, and the lowest settled state is taken if it's over 3 meV lower, in that method alone and with no further relaxation.", "tests": "Our sums gave free electrons' exact conductance within 1% in one, two and three dimensions, but they can miscount at a node or a small gap, usually upwards, unless the mesh there is very fine. Several metals' bulk conductances are within about 1% of those that a second code, our DFT code, gave by another method, and CoSi's and CuAl2's within 3%. A finer mesh moved most tested bulks' by at most about 1%. In six wires, of Cu, Ru, Mo, NiAl, CoSi and NbAs, a cutoff of 600 eV, 5 Å more vacuum or denser k-points in the self-consistent run moved r²SCAN's conductance by at most 1.3%, its excess energy by 0.2% and its work function by 0.09 eV (2%). Two other settings matter more. ", "lab_check": "The conductance hasn't been checked against measurements. The work functions missed our check, on 24 clean faces of ten elements, in films of 1.5 nm or more, against Derry, Kern and Worth's recommended values (as arXiv:1902.07811 quotes them). On average r²SCAN's were 0.28 eV (5.9%) off, PBEsol's 0.20 eV (4.2%) and RPBE's 0.41 eV (8.7%), mostly too low, where our mark was 5%. Their changes between faces were 38 to 43% off, against a mark of 35%, though about 89% had the right sign.", "results": {"r²SCAN": {"ballistic_conductance_along": {"[110]": {"in_quanta_of_2e2_over_h": 7.8, "per_area_of_the_cross_section_per_fOhm_m2": 0.869, "the_bulk's_per_fOhm_m2": 1.03, "over_the_bulk's": 0.845, "quanta_with_the_chemical_potential_shifted_by_eV": {"-0.2": 7.58, "-0.1": 7.16, "+0.1": 9.13, "+0.2": 7.99}, "conductivity_over_the_bulk's_if_all_states_had_one_lifetime": 0.657}}, "density_of_states_at_the_chemical_potential_per_eV_and_atom_of_the_conductor": 0.485, "the_bulk's_density_of_states": 0.391, "work_function_eV": 4.38, "excess_energy_eV_per_atom": 0.707, "excess_energy_per_nominal_surface_J_m2": 2.27}, "PBEsol": {"lengths_scaled_by": 1.0003, "ballistic_conductance_along": {"[110]": {"in_quanta_of_2e2_over_h": 8.4, "per_area_of_the_cross_section_per_fOhm_m2": 0.936, "the_bulk's_per_fOhm_m2": 1.03, "over_the_bulk's": 0.907, "quanta_with_the_chemical_potential_shifted_by_eV": {"-0.2": 7.4, "-0.1": 7.3, "+0.1": 9.54, "+0.2": 8.68}, "conductivity_over_the_bulk's_if_all_states_had_one_lifetime": 0.687}}, "density_of_states_at_the_chemical_potential_per_eV_and_atom_of_the_conductor": 0.543, "the_bulk's_density_of_states": 0.401, "work_function_eV": 4.38, "excess_energy_eV_per_atom": 0.713, "excess_energy_per_nominal_surface_J_m2": 2.29}, "RPBE": {"lengths_scaled_by": 1.0186, "ballistic_conductance_along": {"[110]": {"in_quanta_of_2e2_over_h": 8.57, "per_area_of_the_cross_section_per_fOhm_m2": 0.921, "the_bulk's_per_fOhm_m2": 0.997, "over_the_bulk's": 0.924, "quanta_with_the_chemical_potential_shifted_by_eV": {"-0.2": 7.27, "-0.1": 7.66, "+0.1": 9.9, "+0.2": 8.92}, "conductivity_over_the_bulk's_if_all_states_had_one_lifetime": 0.704}}, "density_of_states_at_the_chemical_potential_per_eV_and_atom_of_the_conductor": 0.569, "the_bulk's_density_of_states": 0.425, "work_function_eV": 4.23, "excess_energy_eV_per_atom": 0.592, "excess_energy_per_nominal_surface_J_m2": 1.83}}, "agreement_on_the_conductance_per_area": {"[110]": {"range_across_methods_as_percent_of_their_mean": 7, "it_is": "below the bulk's in every method"}}, "inside_the_wire": {"about": "In r²SCAN. The shares of the conductance along [110] weigh each state by its projections on the atoms' spheres, which favour d orbitals.", "a_bond_joins_atoms_of_the_ideal_cut_within_A": 2.97, "percent_of_the_bulk's_bonds_lost": 27, "mean_change_in_a_bond's_length_percent": -1.7, "widest_distance_across_between_nuclei_A": 8.6, "percent_of_atoms_that_lost_a_bond": 75, "percent_of_the_conductance_on_those": 86}, "structure_in_r²SCAN": {"repeat_A": [[4.0469, 0.0, 0.0]], "currents'_directions": {"[110]": [1.0, 0.0, 0.0]}, "atoms_A": [["Ni", 0.0, 3.939, 8.574], ["Ni", 2.023, 5.961, 8.574], ["Al", 2.023, 4.001, 9.963], ["Al", 2.023, 4.001, 7.184], ["Al", 0.0, 5.899, 9.963], ["Al", 0.0, 5.899, 7.185], ["Ni", 2.023, 2.032, 8.574], ["Ni", 0.0, 3.888, 11.445], ["Ni", 0.0, 3.888, 5.702], ["Al", 0.0, 1.834, 9.98], ["Al", 0.0, 1.835, 7.167], ["Ni", 2.023, 6.012, 11.445], ["Ni", 2.023, 6.012, 5.702], ["Ni", 0.0, 7.868, 8.574], ["Al", 2.023, 8.065, 9.981], ["Al", 2.023, 8.066, 7.167], ["Ni", 2.023, 2.13, 11.234], ["Ni", 2.023, 2.13, 5.913], ["Al", 2.023, 3.96, 12.734], ["Al", 2.023, 3.96, 4.413], ["Ni", 0.0, 7.77, 11.235], ["Ni", 0.0, 7.77, 5.913], ["Al", 0.0, 5.94, 12.734], ["Al", 0.0, 5.94, 4.413]]}, "run_times": ["r²SCAN relaxation of a bulk crystal, in VASP, 2 runs (2 atoms): 11 to 27 s each on 16 vCPUs (AMD EPYC).", "r²SCAN bands of a bulk crystal, in VASP (2 atoms): 209 s on 16 vCPUs (AMD EPYC).", "PBEsol relaxation of a bulk crystal, in VASP, 2 runs (2 atoms): 7 to 8 s each on 16 vCPUs (AMD EPYC).", "PBEsol bands of a bulk crystal, in VASP (2 atoms): 84 s on 16 vCPUs (AMD EPYC).", "RPBE relaxation of a bulk crystal, in VASP, 2 runs (2 atoms): 8 to 10 s each on 16 vCPUs (AMD EPYC).", "RPBE bands of a bulk crystal, in VASP (2 atoms): 85 s on 16 vCPUs (AMD EPYC).", "PBEsol relaxation of a wire, in VASP, 2 runs (24 atoms): 256 to 334 s each on 32 vCPUs (AMD EPYC).", "r²SCAN relaxation of a wire, in VASP (24 atoms): 228 s on 32 vCPUs (AMD EPYC).", "r²SCAN single point of a wire, in VASP, 4 runs (24 atoms): 493 to 1,560 s each on 32 vCPUs (AMD EPYC, Intel Xeon).", "r²SCAN bands of a wire, in VASP (24 atoms): 758 s on 32 vCPUs (Intel Xeon).", "r²SCAN single point of a bulk crystal, in VASP (2 atoms): 70 s on 16 vCPUs (AMD EPYC).", "PBEsol bands of a wire, in VASP (24 atoms): 1,173 s on 32 vCPUs (AMD EPYC).", "PBEsol single point of a bulk crystal, in VASP (2 atoms): 37 s on 16 vCPUs (AMD EPYC).", "RPBE bands of a wire, in VASP (24 atoms): 756 s on 32 vCPUs (AMD EPYC).", "RPBE single point of a bulk crystal, in VASP (2 atoms): 34 s on 16 vCPUs (AMD EPYC)."]}